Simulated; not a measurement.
{"formula": "LiCe2Ag3S6", "space_group": "C2/m", "property": "Bader charges", "method": {"name": "r²SCAN, with Bader's analysis of the density", "program": "our DFT code", "known_error": "In our tests on over 100 crystals, our DFT code's and VASP's mean charges of an element differed by 0.01 e in the median, and by about 0.3 e at most, in perchlorates, where our DFT code's match a calculation with all the electrons."}, "notes": ["A Bader charge is not an oxidation state: in a salt it's usually smaller, and in an alloy it also counts how the atoms share the space.", "Our own script averages the atoms' charges, and gives any maximum of the density on a bond between two like atoms of a non-metal or metalloid to those atoms.", "The remaining notes are on the crystal's structure and ground state.", "r²SCAN leaves the 4f electron of trivalent Ce at the Fermi level, which can make an insulator a metal. A partly filled 4f shell has several states in r²SCAN, and a calculation can end in one that is up to 0.1 eV per atom above the lowest.", "r²SCAN puts Cu's and Ag's filled d levels too high, so such a compound's gap is typically 0.6 to 1.1 eV too narrow, and can close."], "caution": "The crystal's structure or ground state is in some doubt; see the notes after the results.", "values": {"mean_charges_e": {"Li": 0.91, "Ag": 0.49, "Ce": 1.93, "S": -1.04}, "mean_basin_volumes_Å3": {"Li": 4.0, "Ag": 18.8, "Ce": 18.3, "S": 25.8}}, "structure": {"cell": {"a": 16.152, "b": 4.116, "c": 7.677, "beta": 99.6}, "sites": [["Li", "2a", 0, 0, 0], ["Ag", "2c", 0, 0, 0.5], ["Ag", "4i", 0.3312, 0, 0.1664], ["Ce", "4i", 0.3447, 0, 0.6813], ["S", "4i", 0.1674, 0, 0.0895], ["S", "4i", 0.1691, 0, 0.5664], ["S", "4i", 0.4934, 0, 0.2441]], "relaxed_in": "r²SCAN", "starting_structure": "a calculated one from the Alexandria database"}, "ground_state": {"method": "r²SCAN", "program": "our DFT code", "energy_above_hull_meV_per_atom": 51, "magnetic_order": "none"}, "notes_on_the_results": {"notes": ["The remaining notes are on the crystal's structure and ground state.", "Its Ce comes out tetravalent, with no moment, which is doubtful in a compound without N, O, F or Cl: in our tests Ce was trivalent in all 30 such compounds that had a gap and a measured structure, though most of their formulas ask for that. So the real crystal, if it exists, may have moments on Ce, and then a narrower gap or none, whatever the method's usual error."]}, "run_times": {"this_property": ["Our DFT code, r²SCAN single point with Bader charges (12 atoms, 160 k-points): 75 s on 4 vCPUs (Intel Xeon)."]}}